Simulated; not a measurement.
{"fragment": "AlI3", "formula": "AlI3", "face": "θ-CuAl₂(101)", "about": "Part of a network of reactions for the thermal atomic layer deposition of CuAl2 on itself. The slab was cut from the crystal at rev-vdW-DF2's lattice (a = 6.044, c = 4.870 Å), and is 6.3 Å thick, with its lowest 42% of atoms held and Al and Cu outermost. In rev-vdW-DF2 its surface energy is 20% above that of the lowest face that was tried, (001), at chemical potentials midway between those of the film's equilibria with its two neighbouring solids. In rev-vdW-DF2's tests of this slab with Cl, CO and an adatom, a finer k-mesh than the energies' moved an energy of adsorption by up to 0.03 eV (2.5%), a wider cell (where the site was the same) by 0.01 eV (1.1%), and more held layers by 0.11 eV (10.4%), where the percentages are of those energies' mean size. By rev-vdW-DF2's static energies this ending would take up more Al even at the film's Al-poor limit, so a lone fragment here binds to a face that would probably be partly covered. The film is taken to be this form of the crystal, though it may grow in another, or be amorphous.", "method": "Plane-wave PAW DFT. rev-vdW-DF2 made the structures and vibrations, from starts that learned potentials proposed, and r²SCAN+rVV10, optB88-vdW and RPBE are single points on those structures. optB88-vdW is close kin to rev-vdW-DF2, so their agreement shows little, and RPBE has no dispersion, so it binds large fragments too weakly. A star marks what is adsorbed. Each fragment is alone in its cell on a clean face, where a film that grows is crowded and rough. Energies are electronic, with no zero-point energy unless they say so. The slab is Al48Cu24, with its lowest 30 atoms held, in a cell of 1.41 nm² by 22.5 Å, with a dipole correction. Its k-mesh is 2×2 shifted for structures and 3×3 shifted for energies, which are extrapolated from a Gaussian smearing of 0.2 eV. Each energy had a search for lower electronic states. rev-vdW-DF2's also tested for a magnet, and the other methods have spin only where it found one. Free molecules and solids were relaxed in rev-vdW-DF2 too, in cells and meshes of their own, and each method has one cutoff for them and the slab. Atoms count as bonded within 1.22 times the sum of their covalent radii plus 0.1 Å, and hollows of different stacking aren't told apart. Wavenumbers are with the slab held still, so by the reduced mass the stretch of a bond to one of its atoms is too low, by up to about half where that atom is much the lighter.", "search": "The learned potential PET-MAD relaxed 112 starts, which were made by bringing the free molecule down onto the face, and as that could put its centre on the slab, 48 more that were docked. It then tried 64 changes to the lowest. Another learned potential relaxed 144 more starts. DFT relaxed 5 of the proposed structures.", "known_errors": ["Against 9 binding energies of H, O and small molecules on Ru, Rh and Ir, derived from measurements, the mean absolute error was 0.33 eV (29% of the mean size) in rev-vdW-DF2, 0.49 (43%) in r²SCAN+rVV10, 0.33 (29%) in optB88-vdW and 0.29 (25%) in RPBE. In rev-vdW-DF2, all of them were too strong. RPBE's error is mostly that of NH₃ and two alkanes, which it binds too weakly or not at all. In rev-vdW-DF2, 7 differences between them of over 0.2 eV (0.61 on average) were 25% off, and 100% had the right sign. So rev-vdW-DF2 missed our pass mark (0.2 eV and 25%, with differences under 50% off and 85% right in sign). Trends between faces are barely tested. No measured case had a halogen, a precursor or a large ligand, or was on Mo or a compound.", "In all 26 whole reactions that were checked against tabulated enthalpies (of metal halides, carbonyls and RuO₄), all four methods put the way from the gaseous precursor to the film too far uphill, by a mean 1.6 to 1.9 eV a molecule (47% to 57% of the mean size). Their spread doesn't show this error, and how it's shared among the steps is unknown.", "A random 75 early fragments were searched again, about three times as hard and from another seed. In rev-vdW-DF2 that found a state over 0.1 eV lower (3% of a mean formation energy) in 6 of them, by at most 0.8 eV. The larger ones among them had had about 50 to 65 starts on PET-MAD, where later ones have 112."], "first_starts_that_became_something_else_on_PET-MAD": {"AlI2* + I*": 9, "AlI* + 2 I*": 1}, "adsorption_energy_eV": {"reaction": "AlI3(g) → AlI3*", "rev-vdW-DF2": -1.94, "r²SCAN+rVV10": -2.15, "optB88-vdW": -1.97, "RPBE": -0.91, "range": "1.24 eV, 71% of their mean size (0.21 eV without RPBE)", "signs": "agree"}, "formation_energy_eV": {"reaction": "Al(solid) + 3 HI(g) → AlI3* + 1.5 H2(g)", "rev-vdW-DF2": -4.66, "r²SCAN+rVV10": -4.99, "optB88-vdW": -4.93, "RPBE": -3.59, "range": "1.40 eV, 31% of their mean size (0.33 eV without RPBE)", "signs": "agree"}, "desorption": {"about": "Whole, by detailed balance with an ideal gas, assuming that every collision sticks with no barrier, on 15 sites a nm². It may react sooner. The adsorbate's atoms vibrate harmonically on a rigid slab, with imaginary modes and those under 50 cm⁻¹ raised to that, which understates the entropy of what is loosely bound.", "°C": [200, 300, 400], "rev-vdW-DF2_zero_point_change_on_adsorbing_eV": 0.01, "free_energy_of_adsorption_at_10_Pa_eV": {"rev-vdW-DF2": [-0.62, -0.36, -0.11], "r²SCAN+rVV10": [-0.83, -0.57, -0.32], "optB88-vdW": [-0.66, -0.4, -0.14], "RPBE": [0.4, 0.66, 0.92]}, "log10_rate_constant_per_s": {"rev-vdW-DF2": [-3.1, 0.4, 2.7], "r²SCAN+rVV10": [-5.3, -1.5, 1.1], "optB88-vdW": [-3.4, 0.1, 2.5], "RPBE": [7.9, 9.4, 10.4], "range": [13.2, 10.9, 9.3], "range_without_RPBE": [2.2, 1.9, 1.6]}}, "in_rev-vdW-DF2": {"bonded": "Al to 1 Al and 1 Cu; I to 1 Al (×2)", "bonds_to_the_slab_Å": {"Al1–Cu(s)": [2.34], "Al1–Al(s)": [3.1], "I2–Al(s)": [2.7], "I3–Al(s)": [3.11]}, "own_bonds_Å": {"Al1–I2": 2.85, "Al1–I3": 2.65, "Al1–I4": 2.54}, "bader_charge_e": -0.26, "bader_charges_e": {"Al1": 1.79, "I2": -0.68, "I3": -0.67, "I4": -0.7}, "work_function_eV": {"clean": 4.6, "with_it": 4.87}, "d_band_centre_of_the_bonded_atoms_when_clean_eV": -3.3, "largest_move_of_a_slab_atom_Å": 0.24, "wavenumbers_cm-1": "12 14 19 31 50 54 55 77 103 180 270 345", "structure_Å": "Al1 0.00 0.00 1.92; I2 1.83 -2.08 2.58; I3 -2.33 -1.06 2.63; I4 0.66 1.87 3.51; Cu(s) 0.26 0.11 -0.40; Al(s) -1.11 2.15 -0.02; Al(s) 1.87 -1.68 -0.09; Al(s) -3.97 -1.54 0.03"}, "run_times": ["a search for a fragment's poses with the learned potential PET-MAD (76 atoms): 1,207 s on 16 vCPUs (Intel Xeon).", "relaxations with a learned potential, and not DFT (76 atoms): 36 s on one shared H100.", "rev-vdW-DF2 relaxation of a slab, 6 runs (72 to 76 atoms): 53 to 151 s each on 16 vCPUs (AMD EPYC, Intel Xeon).", "rev-vdW-DF2 single point on a slab, with a search for lower electronic states, 3 runs (72 to 76 atoms): 18 to 276 s each on 16 vCPUs (AMD EPYC, Intel Xeon).", "r²SCAN+rVV10 single point on a slab, with a search for lower electronic states, 2 runs (72 to 76 atoms): 114 to 152 s each on 16 vCPUs (AMD EPYC, Intel Xeon).", "optB88-vdW single point on a slab, with a search for lower electronic states, 2 runs (72 to 76 atoms): 28 to 63 s each on 16 vCPUs (AMD EPYC, Intel Xeon).", "RPBE single point on a slab, with a search for lower electronic states, 2 runs (72 to 76 atoms): 21 to 56 s each on 16 vCPUs (AMD EPYC, Intel Xeon).", "rev-vdW-DF2 force constants of an adsorbate by finite differences in the DFT code (76 atoms): 266 s on 16 vCPUs (AMD EPYC)."]}